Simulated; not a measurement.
{"material": "amorphous Al₀.₉Ta₀.₁O₁.₆ on InAs", "family": "amorphous insulators on silicon, germanium and other cubic channels", "design": {"channel": "InAs", "host": "Al", "guest": "Ta", "share": 0.1, "nitrogen": 0}, "what": "band alignment of amorphous Al₀.₉Ta₀.₁O₁.₆ and InAs(001), as the mean of 10 stacks", "method": "A stack is periodic, with two abrupt interfaces on InAs(001), and has no native oxide, interlayer or hydrogen. No fixed charge is added. Both of the channel's faces end in In. The insulator has just enough extra anions to take the electrons of the faces' cut bonds. The insulator was melted and quenched between the faces by the learned potential PET-MAD, with every mass set to 25 u, under restraints that keep the channel whole, its back bonds free of anions, the anions apart and the film unpolarised. Then r²SCAN relaxed it for up to about eight steps at one k-point, with the channel's inner planes held, and lined up the two sides by the potentials at their atoms. The insulator's edges are medians over 6 cells of the glass alone, which PET-MAD quenched and r²SCAN relaxed. They are from PBE0 with 1/ε∞ of exact exchange, in one snapshot of PET-MAD's zero-point and 300 K vibrations. The channel's edges are HSE06's at r²SCAN's lattice, with the valence edge raised as spin–orbit coupling raises r²SCAN's. The code is our DFT code, but for the channel's lattice and spin–orbit shift and the glass's ε∞, which are VASP's. VASP is version 6.6.1, in our patched build r9 for the channel, and our patched build r10 for the permittivity. Stacks and cells of the glass are tested by their structures, with limits of our own, and those that fail are left out of the means. A stack fails if no chain of bonds leads through its insulator, if it holds a molecule of N₂, or if it partly crystallised. A cell of the glass fails for either of the last two reasons, and also counts as partly crystallised if neighbouring cations' bond-order vectors q₆ overlap by over 0.5 on average. One with a bond between two anions is also run in r²SCAN on 2×2×2 k-points, and fails unless it has a gap of at least 0.5 eV there. Any that fail several tests are counted under only one. The method's own check against measurements was made without these tests. In 4 of the 6 cells of the glass that count, the conduction edge passes over a different number of empty levels in the snapshot than at rest, so its shift with the vibrations is partly a change of level. PET-MAD gives forces in two ways, as the gradient of its energy and by a quicker direct prediction, which needn't agree with it. The glass alone was quenched with the gradient. The stacks, and the glasses in the method's own check against measurements, were quenched with the direct forces. On average, the middles of the stacks' films are 85% as dense as the glass. The optical permittivity is from r²SCAN in VASP.", "check_against_measurements": {"summary": "This method failed its check, against internal photoemission from one group on 12 channels and photoemission from seven groups on silicon. Between channels, a change in the insulator's conduction edge over the channel's valence edge was 0.68 eV off (root mean square), where 0.5 was allowed and predicting no change gives 0.70. A change of insulator was 0.69 eV off for electrons, against 0.64, and 0.87 for holes, against 0.92. Without silica, both were about twice as far off as predicting no change. Against internal photoemission, the conduction edges of insulators other than silica lay 0.5 eV too low on silicon, on average, and 0.5 eV too high on germanium. Barriers for holes were 0.7 eV too high on average, and Al₂O₃'s and HfO₂'s on silicon 0.9 to 2.3 eV too high. Nine of the alloy channels weren't compared, SiGe among them. The channel's gap, which the barrier for electrons subtracts, is unchecked, as are the density, the permittivity and the bonds.", "properties": {}}, "caveats": ["The potential feels no long-range field, and it sets where the ions near the interface end up, and so the interface's dipole. Melting eight pairs again in r²SCAN moved their mean barriers by up to 0.7 eV, and the standard errors leave that out.", "A stack has a gap if r²SCAN gives it over 0.3 eV at its one k-point. The others are averaged in, and the mean is unsound if they are the majority.", "By our own rule, a cell is partly crystallised if its cations' strongest Bragg peak is over half a perfect crystal's. Glassy ones have 0.15 to 0.4 of it, and some lie between.", "The hybrid's gaps of these glasses can miss those of real films by about 2 eV either way. Silica's is 9.9 eV against a measured 8.9 (Afanas'ev and Stesmans, 2000)."], "against_photoemission": "This very pair wasn't compared. In the check's Al₂O₃ on InAs, the insulator's conduction edge over the channel's valence edge is 0.26 eV above one group's measured value, and the barrier for holes is 0.80 eV above what follows from that group's gap of the insulator. This design may miss by another amount.", "percent_of_stacks_with_a_gap": 100.0, "channel_gap_ev": 0.236, "values": {"electron_barrier_ev": 3.97, "hole_barrier_ev": 2.947, "insulator_gap_ev": 7.153, "density_g_cm3": 3.754, "optical_permittivity": 2.881}, "standard_errors_of_sampling": {"electron_barrier_ev": 0.125, "hole_barrier_ev": 0.14, "insulator_gap_ev": 0.056, "density_g_cm3": 0.049, "optical_permittivity": 0.034}, "standard_deviation_between_stacks_ev": 0.371, "with_the_glass_edges_from": {"r2scan": {"electron_barrier_ev": 3.093, "hole_barrier_ev": 1.189}, "hse06": {"electron_barrier_ev": 3.392, "hole_barrier_ev": 2.026}, "dielectric_dependent_pbe0_at_rest": {"electron_barrier_ev": 4.033, "hole_barrier_ev": 3.063}}, "tests_of_the_structures": {"stacks": {"calculated": 10, "passed": 10}, "cells_of_the_glass": {"calculated": 6, "passed": 6}}, "definitions": "The barrier for holes is the channel's valence edge less the insulator's, and that for electrons is the insulator's conduction edge less the channel's. By our own rule, the glass's valence edge passes over one filled level for every 20 anions, which in oxides usually puts it 0.2 to 0.7 eV under the highest, and with nitrogen can put it further. Its conduction edge passes over up to as many empty levels that are spread over fewer than ten atoms.", "run_times": ["r²SCAN and HSE06 on the channel's crystal in our DFT code (8 atoms): 52 s on 16 vCPUs (AMD EPYC).", "melt and quench of the insulator on the channel with PET-MAD, 10 runs (282 atoms): 761 to 1,756 s each on 16 vCPUs (AMD EPYC, Intel Xeon).", "r²SCAN relaxation of the stack in our DFT code, 10 runs (282 atoms): 248 to 1,060 s each on 16 vCPUs (AMD EPYC, Intel Xeon).", "melt, quench and vibrations of the glass with PET-MAD, on its energy's gradient, 6 runs (120 atoms): 2,343 to 4,882 s each on 4 vCPUs (AMD EPYC, Intel Xeon).", "r²SCAN relaxation of the glass in our DFT code, 6 runs (120 atoms): 90 to 386 s each on 16 vCPUs (AMD EPYC, Intel Xeon).", "levels of the glass in our DFT code, once with HSE06 and twice with dielectric-dependent PBE0, 6 runs (120 atoms): 142 to 368 s each on 16 vCPUs (AMD EPYC)."]}